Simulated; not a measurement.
{"formula": "KF", "space_group": "Fm-3m", "property": "relaxed structure and ground state", "method": {"name": "RPBE", "program": "dft", "in_general": "The crystal is relaxed with density functional theory in a plane-wave PAW code, using RPBE, a GGA functional, with spin. DFT starts from a learned potential's guess (PET-MAD or PET-OMat) where that lies near the starting structure, and from the starting structure too where the guess goes far. A few collinear magnetic orders are tried wherever a moment survives, and the relaxation keeps the starting symmetry unless such an order lowers it. All this is at 0 K, for perfectly ordered crystals, without zero-point energy, spin–orbit coupling, a Hubbard U or long-range dispersion forces."}, "values": {"volume_Å3_per_atom": 21.75, "density_g_per_cm3": 2.22, "formation_energy_eV_per_atom": -2.632, "band_gap_eV": 5.84, "least_direct_gap_eV": 5.84, "magnetic_order": "none"}, "structure": {"cell": {"a": 5.583}, "sites": [["K", "4a", 0, 0, 0], ["F", "4b", 0.5, 0.5, 0.5]], "relaxed_in": "RPBE", "starting_structure": "a measured one from the Crystallography Open Database", "before_relaxation": {"space_group": "Fm-3m", "cell": {"a": 5.347}, "sites": [["K", "4a", 0, 0, 0], ["F", "4b", 0.5, 0.5, 0.5]]}}, "measured": ["Measured at an unlisted temperature: a = 5.347 Å (Wyckoff, Crystal Structures, volume 1, 1963; COD 9008652). The relaxed volume is 13.8% larger."], "notes_on_the_results": {"notes": ["Relaxed KF: space group Fm-3m, 2 atoms in the primitive cell, 21.75 Å³ per atom, 2.22 g/cm³", "Neighbours: K has 6 F at 2.79 Å [KF₆ octahedron]. F has 6 K at 2.79 Å. The shortest K–K distance is 3.95 Å.", "Formation energy: −2.632 eV per atom, from bcc K (space group Im-3m) and F₂ molecules.", "Magnetism: no moments survive from a start with parallel spins.", "Band gap (RPBE): 5.84 eV, direct, at Γ."]}, "run_times": {"this_calculation": ["RPBE single point, 2 runs (2 atoms): 1 s (6×6×6 k-mesh, spin-polarised) and 1 s (1,024 k-points) on 4 vCPUs (Intel Xeon).", "RPBE relaxation (2 atoms, 6×6×6 k-mesh, 5 steps): 2 s on 4 vCPUs (Intel Xeon).", "RPBE single point with band energies, 2 runs (2 atoms, 6×6×6 k-mesh): 1 s (bands at 68 k-points) and 1 s (bands at 2 k-points) on 4 vCPUs (Intel Xeon).", "Together these used 24 vCPU-seconds."]}}